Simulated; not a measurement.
{"formula": "FeC2O4·2H2O", "space_group": "C2/c", "property": "infrared spectrum", "method": {"name": "r²SCAN+U+rVV10 (U = 2.5 eV on Fe), from the harmonic vibrations at Γ and the Born charges, with those charges from Berry phases, and with the electronic permittivity in HSE06", "program": "dft", "known_error": "In our tests of r²SCAN on 200 measured infrared and Raman lines of 41 crystals, half of the frequencies were within 1.6% and nine in ten within 7%, soft ones worst, but no intensity was compared with a measurement; none of those tests was on a magnet."}, "notes": ["In our tests HSE06's electronic permittivity was 5% below the measured one in MnO, and 7 to 25% below PBEsol+U's in four oxides.", "By symmetry, the optical modes are 19Ag + 20Bg, seen in Raman spectra alone; and 18Au + 18Bu, seen in infrared spectra alone.", "Only a few kinds of bond are examined in naming a mode's motion, so it may also stretch others.", "The magnetic order has less symmetry than the atoms, and the modes are averaged over its domains, so any splitting that it causes is left out.", "The lines are at their harmonic, transverse frequencies. Stability away from Γ wasn't calculated. Intensities are areas, averaged over directions and for a mole of the formula as it's written. A relative one has the largest as 100, and is null where symmetry forbids the line. Brackets give the direction of the field that is absorbed. Only the main shares of the kinetic energy are given.", "Harmonic stretches of bonds to H lie several per cent above the real ones.", "The remaining notes are on the crystal's structure and ground state.", "In our tests on oxides, the gap in r²SCAN with a U missed measured ones by 0.5 eV on average, and was about as often too wide as too narrow.", "r²SCAN+U+rVV10 can choose the wrong magnetic order, or give one to a crystal that really has none."], "caution": "The crystal's structure or ground state is in some doubt; see the notes after the results.", "values": {"infrared_active_lines": 36, "strongest_line_cm-1": 3414, "its_intensity_km_per_mol": 3775, "total_intensity_km_per_mol": 11525, "highest_polar_longitudinal_frequency_cm-1": 3522, "lines": [{"frequency_cm-1": 67, "symmetry": "Ag", "relative_intensity": null, "raman_active": true, "kinetic_energy": "O 42%, Fe 41%, C 16%", "motion": "shifts C₂O₄ groups"}, {"frequency_cm-1": 84, "symmetry": "Bg", "relative_intensity": null, "raman_active": true, "kinetic_energy": "Fe 54%, O 38%"}, {"frequency_cm-1": 98, "symmetry": "Bg", "relative_intensity": null, "raman_active": true, "kinetic_energy": "O 44%, Fe 41%"}, {"frequency_cm-1": 108, "symmetry": "Au (∥ b)", "relative_intensity": 0, "raman_active": false, "kinetic_energy": "O 88%", "motion": "turns C₂O₄ groups"}, {"frequency_cm-1": 141, "symmetry": "Bg", "relative_intensity": null, "raman_active": true, "kinetic_energy": "O 81%"}, {"frequency_cm-1": 145, "symmetry": "Bu (⊥ b)", "relative_intensity": 1, "raman_active": false, "kinetic_energy": "O 46%, Fe 39%"}, {"frequency_cm-1": 149, "symmetry": "Ag", "relative_intensity": null, "raman_active": true, "kinetic_energy": "O 90%", "motion": "turns C₂O₄ groups"}, {"frequency_cm-1": 158, "symmetry": "Bu (⊥ b)", "relative_intensity": 0, "raman_active": false, "kinetic_energy": "O 98%", "motion": "turns C₂O₄ groups"}, {"frequency_cm-1": 160, "symmetry": "Ag", "relative_intensity": null, "raman_active": true, "kinetic_energy": "O 91%", "motion": "shifts H₂O groups"}, {"frequency_cm-1": 169, "symmetry": "Au (∥ b)", "relative_intensity": 0, "raman_active": false, "kinetic_energy": "O 83%", "motion": "shifts H₂O groups"}, {"frequency_cm-1": 185, "symmetry": "Au (∥ b)", "relative_intensity": 0, "raman_active": false, "kinetic_energy": "O 96%", "motion": "bends C₂O₄ groups"}, {"frequency_cm-1": 185, "symmetry": "Ag", "relative_intensity": null, "raman_active": true, "kinetic_energy": "O 97%", "motion": "bends C₂O₄ groups"}, {"frequency_cm-1": 185, "symmetry": "Bg", "relative_intensity": null, "raman_active": true, "kinetic_energy": "O 76%, C 18%", "motion": "shifts C₂O₄ groups"}, {"frequency_cm-1": 205, "symmetry": "Au (∥ b)", "relative_intensity": 0, "raman_active": false, "kinetic_energy": "O 79%", "motion": "shifts H₂O groups"}, {"frequency_cm-1": 206, "symmetry": "Bg", "relative_intensity": null, "raman_active": true, "kinetic_energy": "Fe 48%, O 42%"}, {"frequency_cm-1": 215, "symmetry": "Bu (⊥ b)", "relative_intensity": 0, "raman_active": false, "kinetic_energy": "Fe 61%, O 29%"}, {"frequency_cm-1": 218, "symmetry": "Ag", "relative_intensity": null, "raman_active": true, "kinetic_energy": "O 81%", "motion": "shifts H₂O groups"}, {"frequency_cm-1": 222, "symmetry": "Bu (⊥ b)", "relative_intensity": 0, "raman_active": false, "kinetic_energy": "O 89%", "motion": "shifts H₂O groups"}, {"frequency_cm-1": 224, "symmetry": "Bg", "relative_intensity": null, "raman_active": true, "kinetic_energy": "O 93%", "motion": "shifts H₂O groups"}, {"frequency_cm-1": 268, "symmetry": "Bg", "relative_intensity": null, "raman_active": true, "kinetic_energy": "O 82%"}, {"frequency_cm-1": 270, "symmetry": "Bu (⊥ b)", "relative_intensity": 0, "raman_active": false, "kinetic_energy": "O 88%", "motion": "turns C₂O₄ groups"}, {"frequency_cm-1": 271, "symmetry": "Bg", "relative_intensity": null, "raman_active": true, "kinetic_energy": "O 75%"}, {"frequency_cm-1": 285, "symmetry": "Bu (⊥ b)", "relative_intensity": 7, "raman_active": false, "kinetic_energy": "O 78%", "motion": "shifts H₂O groups"}, {"frequency_cm-1": 304, "symmetry": "Ag", "relative_intensity": null, "raman_active": true, "kinetic_energy": "Fe 46%, O 44%", "motion": "stretches Fe–O"}, {"frequency_cm-1": 305, "symmetry": "Au (∥ b)", "relative_intensity": 7, "raman_active": false, "kinetic_energy": "Fe 52%, O 36%", "motion": "stretches Fe–O"}, {"frequency_cm-1": 329, "symmetry": "Ag", "relative_intensity": null, "raman_active": true, "kinetic_energy": "O 85%", "motion": "shifts H₂O groups"}, {"frequency_cm-1": 341, "symmetry": "Au (∥ b)", "relative_intensity": 0, "raman_active": false, "kinetic_energy": "O 93%", "motion": "shifts H₂O groups"}, {"frequency_cm-1": 379, "symmetry": "Bu (⊥ b)", "relative_intensity": 4, "raman_active": false, "kinetic_energy": "O 64%, Fe 28%", "motion": "shifts H₂O groups"}, {"frequency_cm-1": 381, "symmetry": "Bg", "relative_intensity": null, "raman_active": true, "kinetic_energy": "O 65%, Fe 29%", "motion": "shifts H₂O groups"}, {"frequency_cm-1": 440, "symmetry": "Ag", "relative_intensity": null, "raman_active": true, "kinetic_energy": "O 95%", "motion": "bends C₂O₄ groups"}, {"frequency_cm-1": 442, "symmetry": "Au (∥ b)", "relative_intensity": 0, "raman_active": false, "kinetic_energy": "O 96%", "motion": "bends C₂O₄ groups"}, {"frequency_cm-1": 475, "symmetry": "Bu (⊥ b)", "relative_intensity": 2, "raman_active": false, "kinetic_energy": "C 69%, O 30%", "motion": "bends C₂O₄ groups"}, {"frequency_cm-1": 478, "symmetry": "Bg", "relative_intensity": null, "raman_active": true, "kinetic_energy": "C 66%, O 31%", "motion": "bends C₂O₄ groups"}, {"frequency_cm-1": 531, "symmetry": "Ag", "relative_intensity": null, "raman_active": true, "kinetic_energy": "O 87%", "motion": "bends C₂O₄ groups"}, {"frequency_cm-1": 532, "symmetry": "Au (∥ b)", "relative_intensity": 0, "raman_active": false, "kinetic_energy": "O 86%", "motion": "bends C₂O₄ groups"}, {"frequency_cm-1": 547, "symmetry": "Bu (⊥ b)", "relative_intensity": 17, "raman_active": false, "kinetic_energy": "H 89%", "motion": "turns H₂O groups"}, {"frequency_cm-1": 574, "symmetry": "Bg", "relative_intensity": null, "raman_active": true, "kinetic_energy": "H 87%", "motion": "turns H₂O groups"}, {"frequency_cm-1": 606, "symmetry": "Bu (⊥ b)", "relative_intensity": 0, "raman_active": false, "kinetic_energy": "O 84%, C 15%", "motion": "bends C₂O₄ groups"}, {"frequency_cm-1": 606, "symmetry": "Bg", "relative_intensity": null, "raman_active": true, "kinetic_energy": "O 84%, C 15%", "motion": "bends C₂O₄ groups"}, {"frequency_cm-1": 633, "symmetry": "Au (∥ b)", "relative_intensity": 2, "raman_active": false, "kinetic_energy": "H 85%", "motion": "turns H₂O groups"}, {"frequency_cm-1": 635, "symmetry": "Ag", "relative_intensity": null, "raman_active": true, "kinetic_energy": "H 86%", "motion": "turns H₂O groups"}, {"frequency_cm-1": 759, "symmetry": "Au (∥ b)", "relative_intensity": 11, "raman_active": false, "kinetic_energy": "H 94%", "motion": "turns H₂O groups"}, {"frequency_cm-1": 760, "symmetry": "Ag", "relative_intensity": null, "raman_active": true, "kinetic_energy": "H 94%", "motion": "turns H₂O groups"}, {"frequency_cm-1": 775, "symmetry": "Bu (⊥ b)", "relative_intensity": 5, "raman_active": false, "kinetic_energy": "O 54%, H 29%, C 17%", "motion": "bends C₂O₄ groups"}, {"frequency_cm-1": 795, "symmetry": "Bg", "relative_intensity": null, "raman_active": true, "kinetic_energy": "O 55%, H 28%, C 16%", "motion": "bends C₂O₄ groups"}, {"frequency_cm-1": 841, "symmetry": "Ag", "relative_intensity": null, "raman_active": true, "kinetic_energy": "C 72%, H 20%", "motion": "bends C₂O₄ groups"}, {"frequency_cm-1": 843, "symmetry": "Au (∥ b)", "relative_intensity": 0, "raman_active": false, "kinetic_energy": "C 76%", "motion": "bends C₂O₄ groups"}, {"frequency_cm-1": 857, "symmetry": "Bu (⊥ b)", "relative_intensity": 7, "raman_active": false, "kinetic_energy": "H 68%, O 26%", "motion": "turns H₂O groups"}, {"frequency_cm-1": 862, "symmetry": "Bg", "relative_intensity": null, "raman_active": true, "kinetic_energy": "H 69%, O 25%", "motion": "turns H₂O groups"}, {"frequency_cm-1": 872, "symmetry": "Au (∥ b)", "relative_intensity": 0, "raman_active": false, "kinetic_energy": "H 66%, C 18%, O 16%", "motion": "turns H₂O groups"}, {"frequency_cm-1": 886, "symmetry": "Ag", "relative_intensity": null, "raman_active": true, "kinetic_energy": "H 56%, C 22%, O 22%", "motion": "turns H₂O groups"}, {"frequency_cm-1": 887, "symmetry": "Bu (⊥ b)", "relative_intensity": 2, "raman_active": false, "kinetic_energy": "H 97%", "motion": "turns H₂O groups"}, {"frequency_cm-1": 896, "symmetry": "Bg", "relative_intensity": null, "raman_active": true, "kinetic_energy": "H 95%", "motion": "turns H₂O groups"}, {"frequency_cm-1": 929, "symmetry": "Ag", "relative_intensity": null, "raman_active": true, "kinetic_energy": "O 56%, H 25%, C 19%"}, {"frequency_cm-1": 930, "symmetry": "Au (∥ b)", "relative_intensity": 0, "raman_active": false, "kinetic_energy": "O 59%, H 23%, C 18%"}, {"frequency_cm-1": 1347, "symmetry": "Bu (⊥ b)", "relative_intensity": 11, "raman_active": false, "kinetic_energy": "O 56%, C 44%", "motion": "stretches C–O symmetrically"}, {"frequency_cm-1": 1360, "symmetry": "Bg", "relative_intensity": null, "raman_active": true, "kinetic_energy": "O 54%, C 45%", "motion": "stretches C–O symmetrically"}, {"frequency_cm-1": 1463, "symmetry": "Ag", "relative_intensity": null, "raman_active": true, "kinetic_energy": "C 63%, O 36%", "motion": "stretches C–O symmetrically"}, {"frequency_cm-1": 1463, "symmetry": "Au (∥ b)", "relative_intensity": 0, "raman_active": false, "kinetic_energy": "C 63%, O 36%", "motion": "stretches C–O symmetrically"}, {"frequency_cm-1": 1556, "symmetry": "Bu (⊥ b)", "relative_intensity": 1, "raman_active": false, "kinetic_energy": "H 73%, C 17%", "motion": "bends H₂O groups"}, {"frequency_cm-1": 1566, "symmetry": "Bg", "relative_intensity": null, "raman_active": true, "kinetic_energy": "H 77%", "motion": "bends H₂O groups"}, {"frequency_cm-1": 1593, "symmetry": "Ag", "relative_intensity": null, "raman_active": true, "kinetic_energy": "H 90%", "motion": "bends H₂O groups"}, {"frequency_cm-1": 1608, "symmetry": "Au (∥ b)", "relative_intensity": 10, "raman_active": false, "kinetic_energy": "H 64%, C 22%", "motion": "bends H₂O groups"}, {"frequency_cm-1": 1628, "symmetry": "Ag", "relative_intensity": null, "raman_active": true, "kinetic_energy": "C 68%, O 29%", "motion": "stretches C–O antisymmetrically"}, {"frequency_cm-1": 1637, "symmetry": "Au (∥ b)", "relative_intensity": 57, "raman_active": false, "kinetic_energy": "C 48%, H 30%, O 22%", "motion": "stretches C–O antisymmetrically"}, {"frequency_cm-1": 1653, "symmetry": "Bg", "relative_intensity": null, "raman_active": true, "kinetic_energy": "C 62%, O 21%, H 18%", "motion": "stretches C–O antisymmetrically"}, {"frequency_cm-1": 1659, "symmetry": "Bu (⊥ b)", "relative_intensity": 0, "raman_active": false, "kinetic_energy": "C 59%, H 21%, O 20%", "motion": "stretches C–O antisymmetrically"}, {"frequency_cm-1": 3356, "symmetry": "Bu (⊥ b)", "relative_intensity": 42, "raman_active": false, "kinetic_energy": "H 95%", "motion": "stretches O–H"}, {"frequency_cm-1": 3360, "symmetry": "Bg", "relative_intensity": null, "raman_active": true, "kinetic_energy": "H 95%", "motion": "stretches O–H symmetrically"}, {"frequency_cm-1": 3360, "symmetry": "Ag", "relative_intensity": null, "raman_active": true, "kinetic_energy": "H 95%", "motion": "stretches O–H"}, {"frequency_cm-1": 3387, "symmetry": "Au (∥ b)", "relative_intensity": 2, "raman_active": false, "kinetic_energy": "H 93%", "motion": "stretches O–H antisymmetrically"}, {"frequency_cm-1": 3410, "symmetry": "Ag", "relative_intensity": null, "raman_active": true, "kinetic_energy": "H 93%", "motion": "stretches O–H"}, {"frequency_cm-1": 3414, "symmetry": "Bu (⊥ b)", "relative_intensity": 100, "raman_active": false, "kinetic_energy": "H 93%", "motion": "stretches O–H antisymmetrically"}, {"frequency_cm-1": 3426, "symmetry": "Bg", "relative_intensity": null, "raman_active": true, "kinetic_energy": "H 92%", "motion": "stretches O–H antisymmetrically"}, {"frequency_cm-1": 3435, "symmetry": "Au (∥ b)", "relative_intensity": 14, "raman_active": false, "kinetic_energy": "H 95%", "motion": "stretches O–H"}]}, "structure": {"cell": {"a": 11.07, "b": 5.585, "c": 9.292, "beta": 124.43}, "sites": [["Fe", "4e", 0, 0.0603, 0.25], ["H", "8f", 0.1696, 0.157, 0.1433], ["H", "8f", 0.2287, 0.3835, 0.6499], ["C", "8f", 0.0517, 0.4384, 0.8512], ["O", "8f", 0.0891, 0.3617, 0.4262], ["O", "8f", 0.0901, 0.2381, 0.9247], ["O", "8f", 0.1844, 0.0583, 0.2395]], "relaxed_in": "r²SCAN+U+rVV10 (U = 2.5 eV on Fe)", "starting_structure": "a measured one from the Crystallography Open Database"}, "ground_state": {"method": "r²SCAN+U+rVV10", "program": "dft", "energy_above_hull_meV_per_atom": 40, "magnetic_order": "antiferromagnetic"}, "notes_on_the_results": {"notes": ["The Born charges, as means over directions and each element's atoms, are 2.24 for Fe, 0.65 for H, 1.50 for C and −1.31 for O. A line's dipole needn't follow from the mean Born charges, since their principal values run from 1.47 to 2.98 for Fe, from 0.29 to 1.28 for H, from 0.44 to 2.93 for C and from −2.38 to −0.54 for O.", "The remaining notes are on the crystal's structure and ground state.", "Its volume ends 9% smaller and its cell's a ends 8% shorter than in the measured structure from which it began. The calculation leaves out thermal and zero-point expansion."]}, "run_times": {"this_property": ["r²SCAN+U+rVV10 finite-difference Γ-point phonons with their ground state (52 atoms, 45 k-points, spin-polarised): 88 min on 16 vCPUs (AMD EPYC).", "r²SCAN+U+rVV10 single point with Berry-phase polarisation, 79 runs (52 atoms, 60 k-points, spin-polarised): 25 s to 2.4 min each on 16 vCPUs, summing to 2.1 h.", "HSE06 single point (52 atoms, 12 k-points, spin-polarised): 24 min on 16 vCPUs (AMD EPYC).", "HSE06 DFPT permittivity and Born charges with their ground state (52 atoms, 12 k-points, further k-points of its own for the field's response, spin-polarised): 11 min on 32 vCPUs (AMD EPYC).", "Together these used 69 vCPU-hours."]}}